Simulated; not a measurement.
{"formula": "MnWO4", "space_group": "C2/c", "property": "relaxed structure and formation energy", "method": {"name": "r²SCAN+U (U = 1.7 eV on Mn and 3 eV on W)", "program": "dft", "known_error": "On oxides and halides with a U in our tests, it missed measured formation enthalpies by 0.03 eV per atom and volumes by 1% on average. Its competing phases and elements may have used any of our builds. Put on one zero, their energies agreed within 0.13 meV per atom in nine of ten, but about one magnetic run in fifty ended in another state."}, "notes": ["A learned potential took the relaxation's first steps, and DFT finished it. No distortion of lower symmetry was looked for, except any that an order of spins or orbitals brings, so the crystal may be unstable against one.", "The values with spin–orbit coupling rest on a further run, with no atom moved and the spins started along c. All the others leave it out.", "The hull is built from a list of measured and predicted phases of these elements, in the same method. Most of those were relaxed by a learned potential and then loosely by DFT, which in a few left the potential's cell as it was.", "The energies of the metals with a U, and of O₂, F₂ and Cl₂, each have a shift that is fitted to measured formation enthalpies.", "A label such as O1 counts that element's sites, in the structure's order.", "The formation energy is relative to Mn's fitted energy, W's fitted energy and O₂'s fitted energy.", "Its gap is called direct or indirect in the zone of the magnetic cell, which is twice as large as the crystal's primitive cell and folds its bands.", "The formation energy isn't corrected for spin–orbit coupling.", "In our tests on oxides of divalent Mn or Ni, the gap in r²SCAN with a U was mostly too narrow, by up to 1.8 eV.", "r²SCAN+U can choose the wrong magnetic order, or give one to a crystal that really has none."], "structure": {"cell": {"a": 11, "b": 5.729, "c": 4.93, "beta": 113.23}, "sites": [["Mn", "4c", 0.25, 0.25, 0], ["W", "4e", 0, 0.1915, 0.25], ["O", "8f", 0.1017, 0.0973, 0.6478], ["O", "8f", 0.1228, 0.3764, 0.2141]], "relaxed_in": "r²SCAN+U (U = 1.7 eV on Mn and 3 eV on W)", "before_relaxation": {"source": "a calculated one from the Open Quantum Materials Database", "space_group": "C2/c", "cell": {"a": 10.992, "b": 5.66, "c": 4.943, "beta": 113.29}, "sites": [["Mn", "4c", 0.25, 0.25, 0], ["W", "4e", 0, 0.1956, 0.25], ["O", "8f", 0.1014, 0.0975, 0.6488], ["O", "8f", 0.126, 0.3841, 0.2204]]}}, "values": {"formation_energy_eV_per_atom": -2.189, "energy_above_hull_meV_per_atom": 66, "band_gap_eV": 2.48, "gap_is_direct": false, "least_direct_gap_eV": 2.52, "density_g_per_cm3": 7.04, "volume_Å3_per_atom": 11.9, "magnetic_order": "antiferromagnetic", "kind_of_order_is_decided_in_this_method": true, "net_moment_μB_per_formula_unit": 0.0, "band_gap_with_spin_orbit_eV": 2.44, "dimensions_of_bonding": 3, "is_polar": false, "nearest_neighbours_Å": {"W–O": 1.78, "Mn–O": 2.05}, "neighbours": {"Mn": "8 O (4 at 2.05 to 2.18 and 4 at 2.64 to 2.84 Å)", "W": "6 O (2 at 1.78, 2 at 1.91 and 2 at 2.17 Å) [WO₆ octahedron, uneven bonds, angles 72 to 107°]", "O1": "2 W at 1.91 and 2.17 Å and 2 Mn at 2.05 and 2.84 Å", "O2": "1 W at 1.78 Å and 2 Mn at 2.18 and 2.64 Å"}, "shortest_distances_of_other_pairs_Å": {"W–W": 3.3, "Mn–W": 3.45, "Mn–Mn": 3.78}, "lowest_mixture_of_other_formulas": [{"formula": "Mn3WO6", "space_group": "R-3", "share_of_atoms": 0.556, "formation_energy_eV_per_atom": -2.126, "structure_is_from": "the Materials Project"}, {"formula": "WO3", "space_group": "Pbcn", "share_of_atoms": 0.444, "formation_energy_eV_per_atom": -2.2, "structure_is_from": "the Materials Project"}], "energy_above_that_mixture_meV_per_atom": -30}, "measured": ["Measured on MnWO4 (huebnerite, P2/c): density 7.25 g/cm³.", "Measured on MnWO4 (huebnerite, P2/c): density 7 g/cm³.", "Measured on MnWO4 (P2/c): formation enthalpy -1305 kJ/mol (powder, 298.15 K).", "Measured on MnWO4 (monoclinic, P2/c): formation enthalpy -1305 kJ/mol (298 K).", "Measured on MnWO4 (P2/c): formation enthalpy -1305.4 kJ/mol (298 K).", "Measured on MnWO4 (P2/c): volume 11.50 Å³/atom (diffraction).", "Measured on MnWO4 (P2/c): volume 11.53 Å³/atom (diffraction).", "Measured on MnWO4 (P2/c): volume 11.58 Å³/atom (diffraction)."], "notes_on_the_results": {"notes": ["Through its 8 O, Mn shares edges with 4 Mn and 4 W, and corners with 4 W. Through its 6 O, W shares edges with 4 Mn and 2 W, and corners with 4 Mn.", "The crystal lies 66 meV per atom above another structure of this formula, a measured one (COD 9013908) in space group P2/c. That structure has a formation energy of −2.255 eV per atom and 11.6 Å³ per atom, and is listed with 12 atoms in its primitive cell. On its own mesh of k-points, that structure's gap is 2.5 eV in r²SCAN+U (a full calculation may find another magnetic order, and a gap that differs by about 1 eV).", "Occupations of the d shells' natural orbitals, out of 1 for each spin, with U = 1.7 eV on Mn and 3 eV on W: Mn, majority 1.00 × 2, 0.99, 0.98, 0.96 and minority 0.11, 0.05, 0.03 × 2, 0.02; W, 0.39 × 2, 0.35 × 2, 0.33 in both spins."]}, "run_times": {"relaxation_and_ground_state": ["The learned potential PET-OMat, first guess at the structure, which DFT may not use (12 atoms): 7 s on 4 vCPUs (AMD EPYC).", "r²SCAN+U single point, 10 runs (spin-polarised): from 9 s (12 atoms, 72 k-points, light settings) to 23 s (24 atoms, 30 k-points, light settings) on 4 vCPUs (AMD EPYC), summing to 2.4 min.", "r²SCAN+U single point, 5 runs (spin-polarised): from 8 s (24 atoms, 32 k-points, light settings) to 22 s (24 atoms, 168 k-points) on 16 vCPUs (AMD EPYC), summing to 61 s.", "r²SCAN+U relaxation (12 atoms, 72 k-points, spin-polarised, 7 steps): 12 s on 16 vCPUs (AMD EPYC).", "r²SCAN+U single point with band energies, 4 runs (24 atoms, spin-polarised): from 12 s (24 k-points, bands at 15 k-points) to 52 s (168 k-points, bands at 155 k-points) on 16 vCPUs (AMD EPYC), summing to 2.5 min.", "r²SCAN+U+SOC single point with band energies (24 atoms, 24 k-points, bands at 15 k-points): 32 s on 16 vCPUs (AMD EPYC).", "Together these used 78 vCPU-minutes."]}}